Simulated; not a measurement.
{"material": "A stack of MoSe₂, WSe₂ and WSe₂, from the bottom, stacked as AbA BcB AbA", "series": ["A stack of MoSe₂, WSe₂ and WSe₂, from the bottom: the stacking changes"], "method": "Plane-wave PAW DFT in VASP, with static nuclei and a dipole correction, for a free-standing stack. It's relaxed in r²SCAN+rVV10 at 380 eV and 12×12 k-points, and again in each of rev-vdW-DF2, optB86b-vdW and LDA, on that method's own lattice. The layers are strained to one lattice, at which their tensions cancel, so there is no moiré. HSE06-D3(BJ) gives single points on the r²SCAN+rVV10 structures, at 350 eV and 9×9 k-points. Levels are generalised Kohn–Sham ones, on the mesh and the lines of symmetry, or for HSE06 on its mesh and at the main method's edges and valleys. Spin–orbit coupling is left out unless it's named, and starts with spin were tried in r²SCAN+rVV10. Each layer's type of structure is assumed, and it may never have been made in that form. The stacking is chosen, and keeps its threefold symmetry. It needn't be the lowest. The FFT grids are set by hand, so that compared runs share them, and VASP warns wherever one is under its accurate size.", "definitions": "A stacking's letters are its planes' sites from the bottom, with capitals for the anions and a space between layers. Two layers are parallel if the sites run the same way from the first plane of each to its second. The binding energy is against the layers alone on the same lattice, per area of one interface, and a spacing is between the facing planes of atoms. The potential's step is the electrostatic potential in the vacuum above less that below, and so is positive where the dipole points up. An electron's vacuum level is that much higher below than above. The polarisation is the dipole per area, which is ε₀ times the step. The moved electrons are those that cross the middle of a gap as the layers are put together.", "known_errors": ["Against measurements, r²SCAN+rVV10's mean absolute error, as a share of their mean, is 16% for the steps of BN's and four dichalcogenides' parallel stacks of 2 to 6 layers (chiefly Wang et al., arXiv:2108.07659, and Cao et al., arXiv:2407.20303; 14 values, mostly too low; 18% in changes between like cases, with 13 of 16 the right way; mark met); 0.3% for hexagonal layers' lattice constants, against their bulk crystals' (11 values, mostly too high; 2.2% in changes between like cases, with 53 of 53 the right way; mark met); 1.6% for the distances between layers' middles, against their bulk crystals' (13 values, mostly too high; 3.4% in changes between like cases, with 67 of 67 the right way; mark met). The marks are our own, and were set beforehand.", "r²SCAN+rVV10's steps are 10% off measured ones in bilayers and 20% in thicker stacks, for BN and dichalcogenides. It puts MoS₂'s above those of WS₂, MoSe₂ and WSe₂, where the one study of all four puts it lowest.", "The LDA has no long-range dispersion. Its binding energies in an early sample of bilayers differ from r²SCAN+rVV10's by 34% (144 cases, mostly below, and 50% at worst).", "Band edges and gaps weren't checked against measurements. These methods' gaps, HSE06's included, are usually under a free layer's quasiparticle gap."], "layers": [{"layer": "MoSe₂", "structure": "trigonal prismatic (H)", "r²SCAN+rVV10": {"own_lattice_constant_A": 3.302, "strain_percent": 0.02, "size_of_its_own_step_V": 0.0}}, {"layer": "WSe₂", "structure": "trigonal prismatic (H)", "r²SCAN+rVV10": {"own_lattice_constant_A": 3.303, "strain_percent": -0.01, "size_of_its_own_step_V": 0.0}}], "each_layer_against_the_one_below": ["parallel", "parallel"], "lattice_constant_A": {"r²SCAN+rVV10": 3.303, "rev-vdW-DF2": 3.297, "optB86b-vdW": 3.295, "LDA": 3.25}, "binding_energy_meV_per_A2": {"r²SCAN+rVV10": 21.56, "LDA": 12.54}, "spacings_from_the_bottom_A": {"r²SCAN+rVV10": [3.27, 3.282], "rev-vdW-DF2": [3.17, 3.183], "optB86b-vdW": [3.184, 3.198], "LDA": [3.065, 3.082]}, "potential's_step_mV": {"r²SCAN+rVV10": 35.0, "rev-vdW-DF2": 40.4, "optB86b-vdW": 39.6, "LDA": 43.7, "HSE06-D3(BJ)": 27.3}, "methods_agree_on_its_sign": "yes", "polarisation_pC_per_m": {"r²SCAN+rVV10": 0.31, "rev-vdW-DF2": 0.358, "optB86b-vdW": 0.351, "LDA": 0.387, "HSE06-D3(BJ)": 0.242}, "electrons_moved_up_across_each_gap_1e12_per_cm2": {"r²SCAN+rVV10": [0.32, -1.34]}, "gap_eV": {"r²SCAN+rVV10": 1.145, "rev-vdW-DF2": 1.064, "rev-vdW-DF2 with spin–orbit coupling": 0.944, "optB86b-vdW": 1.09, "LDA": 1.008, "HSE06": 1.513}, "valence_and_conduction_edges_against_the_vacuum_above_eV": {"r²SCAN+rVV10": [-5.111, -3.966], "rev-vdW-DF2": [-5.112, -4.047], "rev-vdW-DF2 with spin–orbit coupling": [-5.036, -4.092], "optB86b-vdW": [-5.079, -3.989], "LDA": [-5.082, -4.074], "HSE06": [-5.294, -3.78]}, "their_places": {"r²SCAN+rVV10": ["Γ, with 14%, 63% and 23% on the layers from the bottom", "K, with 100%, 0% and 0% on the layers from the bottom"], "rev-vdW-DF2 with spin–orbit coupling": ["K, with 1%, 98% and 1% on the layers from the bottom", "0.56 of the way from Γ to K, with 53%, 32% and 15% on the layers from the bottom"], "HSE06": ["Γ, with 13%, 63% and 24% on the layers from the bottom", "K, with 100%, 0% and 0% on the layers from the bottom"]}, "r²SCAN+rVV10_structure": {"cell_A": [[2.8604, -1.6514, 0.0], [2.8604, 1.6514, 0.0], [0.0, 0.0, 31.0]], "fractional_positions": {"Se": "0.0000 0.0000 0.2332; 0.0000 0.0000 0.3404; 0.3333 0.3333 0.4459; 0.3333 0.3333 0.5535; 0.0000 0.0000 0.6593; 0.0000 0.0000 0.7669", "Mo": "0.3333 0.3333 0.2868", "W": "0.6667 0.6667 0.4997; 0.3333 0.3333 0.7131"}}, "run_times": ["r²SCAN+rVV10 relaxation in VASP, 8 runs (3 atoms): 38 to 112 s each on 8 vCPUs (AMD EPYC).", "r²SCAN+rVV10 relaxation in VASP, 5 runs (3 to 9 atoms): 89 to 382 s each on 16 vCPUs (AMD EPYC, Intel Xeon).", "r²SCAN+rVV10 single point and bands in VASP (9 atoms): 370 s on 16 vCPUs (AMD EPYC).", "rev-vdW-DF2 relaxation in VASP, 11 runs (3 to 9 atoms): 27 to 289 s each on 8 vCPUs (AMD EPYC, Intel Xeon).", "rev-vdW-DF2 single point and bands in VASP (9 atoms): 219 s on 16 vCPUs (AMD EPYC).", "rev-vdW-DF2 single point and bands with spin–orbit coupling in VASP (9 atoms): 458 s on 32 vCPUs (AMD EPYC).", "optB86b-vdW relaxation in VASP, 11 runs (3 to 9 atoms): 34 to 294 s each on 8 vCPUs (AMD EPYC, Intel Xeon).", "optB86b-vdW single point and bands in VASP (9 atoms): 167 s on 16 vCPUs (AMD EPYC).", "LDA relaxation in VASP, 11 runs (3 to 9 atoms): 19 to 208 s each on 8 vCPUs (AMD EPYC, Intel Xeon).", "LDA single point and bands in VASP (9 atoms): 127 s on 16 vCPUs (AMD EPYC).", "r²SCAN+rVV10 single points with spin in VASP (9 atoms): 579 s on 16 vCPUs (AMD EPYC).", "r²SCAN+rVV10 single points of the layers, together and alone, in VASP (9 atoms): 298 s on 16 vCPUs (AMD EPYC).", "HSE06-D3(BJ) single point in VASP (9 atoms): 3,870 s on 32 vCPUs (AMD EPYC)."]}